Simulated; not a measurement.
{"formula": "Ba2In2O5", "space_group": "Ima2", "property": "vacancy", "of": {"defect": "O vacancy", "site": ["O", "8c", 0.1371, 0.0537, 0.4741], "charge": 0}, "method": {"name": "r²SCAN supercell, relaxed in a fixed cell", "program": "dft", "known_error": "In 25 pure metals the vacancy's energy was 0.3 eV from the measured one on average and up to 1.1 eV off, and O's in twelve oxides 0.8 eV and up to 1.9; no alloy or metallic compound was checked, and of magnetic compounds only two oxides, whose O vacancies were 0.3 and 0.9 eV too high."}, "notes": ["It is in a supercell of 90 atoms that repeats every 12.6 Å.", "In the compound the chemical potential of O is at most its element's, and wherever it is lower, the vacancy costs less by as much.", "Only the neutral defect was calculated, though in a crystal with a gap a charged one may cost less.", "An element's sites are numbered in the order in which the structure lists them.", "The remaining notes are on the crystal's structure and ground state.", "The gap of an oxide of Zn, Cd, In or tetravalent Sn in r²SCAN is often half the real one."], "caution": "The crystal's structure or ground state is in some doubt; see the notes after the results.", "structure": {"cell": {"a": 16.709, "b": 6.135, "c": 5.983}, "sites": [["Ba", "8c", 0.1089, 0.0152, 0], ["In", "4a", 0, 0, 0.4952], ["In", "4b", 0.25, 0.5632, 0.0263], ["O", "4b", 0.25, 0.6332, 0.3686], ["O", "8c", 0.008, 0.7459, 0.2488], ["O", "8c", 0.1371, 0.0537, 0.4741]], "relaxed_in": "r²SCAN", "starting_structure": "a calculated one from the Materials Project"}, "values": {"formation_energy_with_its_atom_put_in_its_element_eV": 3.16, "the_same_with_no_atom_moved_eV": 3.8, "element_as": "O₂ molecules", "change_of_net_moment_muB": 0.0}, "ground_state": {"method": "r²SCAN", "program": "dft", "energy_above_hull_meV_per_atom": 1, "magnetic_order": "none"}, "notes_on_the_results": {"notes": ["Of the sites that DFT relaxed, the cheapest is O3.", "Relaxing moves the nearest atoms: 2 In by between 0.15 Å inwards and 0.25 Å outwards.", "The crystal's gap in r²SCAN is 1.40 eV, and the vacancy leaves 2.0 electrons in it, about 0.5 eV above the valence band.", "A learned potential (PET-OMat) gave DFT its first guesses, and found no other low minimum by pushing the atoms around this vacancy. Also relaxed: O1, 0.51 eV higher (its largest move is In's 0.37 Å and its tightest new contact is In–In at 3.05 Å); O2, 1.18 eV higher (its largest move is Ba's 0.10 Å and its highest filled level lies about 1.3 eV above the valence band).", "The remaining notes are on the crystal's structure and ground state.", "Learned potentials relaxed some other structures of this formula and put them higher, and DFT didn't calculate them, so one may still be lower."]}, "run_times": {"this_property": ["The learned potential PET-OMat, relaxations of a supercell with a vacancy (89 atoms, 3 defect positions): 34 s on 16 vCPUs (AMD EPYC).", "r²SCAN relaxation in a fixed cell, 5 runs (4 k-points): from 2.0 min (89 atoms, 5 steps) to 4.3 min (89 atoms, 6 steps) on 16 vCPUs, summing to 16 min.", "r²SCAN single point, 12 runs (89 atoms): from 27 s (4 k-points) to 3.2 min (4 k-points, spin-polarised) on 16 vCPUs (AMD EPYC), summing to 17 min.", "r²SCAN single point, 2 runs (18 atoms): 6 s (20 k-points) and 13 s (80 k-points) on 4 vCPUs (AMD EPYC).", "Together these used 8.8 vCPU-hours.", "Its runs, timed or not, include those on the perfect crystal, but not any shared ones behind its element's energy."]}}